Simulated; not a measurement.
{"formula": "Tb2Cu2In", "space_group": "P4/mbm", "property": "surface energy and work function", "of": {"face": "(1 1 0)", "terminations": ["Tb, with 2 In at 0.81 Å beneath it as cut", "Cu, with Tb2Cu2 at 1.27 Å beneath it as cut"]}, "method": {"name": "r²SCAN on a slab", "program": "our DFT code", "known_error": "In our r²SCAN tests, work functions were 0.2 eV too low on average and up to 0.7 (37 faces of 16 crystals), and five elements' mean surface energies within 21% of measurement; compounds' are untested."}, "notes": ["The surface stress is rough: in our test on one face of a metal, it went from 0.8 to 1.9 N/m with the mesh and the thickness.", "The cut breaks 15.2 Tb–Cu (2.88 to 2.91 Å), 10.1 Cu–In (3.00 Å), 10.1 Tb–In (3.34 Å) and 2.5 Tb–Tb (3.70 Å) bonds per nm², for the two new faces together.", "The slab's two sides differ, so its energy and stress are their means, and any pair of numbers is in the order of the terminations.", "The slab is bare and stoichiometric. A learned potential (PET-OMat) chose its cut and starting positions, from which r²SCAN relaxed it, with its middle held. A reconstruction may have been missed, and no other thickness was tried.", "The remaining notes are on the crystal's structure and ground state.", "Tb is calculated as trivalent, with its 4f electrons held in the core, so their moment and levels are left out. Its PAW file is pslibrary's, regenerated with an added f projector that was set by agreement with VASP."], "structure": {"cell": {"a": 7.516, "c": 3.723}, "sites": [["Tb", "4g", 0.1739, 0.6739, 0], ["Cu", "4h", 0.3808, 0.8808, 0.5], ["In", "2b", 0, 0, 0.5]], "relaxed_in": "r²SCAN", "starting_structure": "a calculated one from the Materials Project", "slab": {"atoms": 30, "thickness_A": 15.9, "surface_cell": {"a": 3.72, "b": 10.63, "gamma": 90.0}}}, "values": {"mean_surface_energy_J_per_m2": 1.34, "work_function_eV": [3.55, 4.13], "mean_tensile_surface_stress_averaged_over_directions_N_per_m": 1.0, "outer_atoms_move_out_from_slab_middle_A": [{"Tb": -0.18}, {"Cu": -0.13}]}, "ground_state": {"method": "r²SCAN", "program": "our DFT code", "energy_above_hull_meV_per_atom": 0, "magnetic_order_without_4f_moments": "none"}, "notes_on_the_results": {"notes": ["Another cut of this face gives 1.37 J/m², as the mean of its two sides.", "Another cut of this face gives 1.37 J/m²."]}, "run_times": {"this_property": ["The learned potential PET-OMat, first guess at the structure, which DFT may not use (10 atoms): 9 s on 4 vCPUs (Intel Xeon).", "The learned potential PET-OMat, screening and relaxations of candidate slabs, 3 runs (at most 112 atoms): from 28 s (1 face) to 3.0 min (10 faces) on 16 vCPUs, summing to 4.3 min.", "Our DFT code, r²SCAN relaxation in a fixed cell, 5 runs (cell with vacuum): from 52 s (20 atoms, 50 k-points, 5 steps) to 6.5 min (60 atoms, 20 k-points, 5 steps) on 16 vCPUs (Intel Xeon), summing to 14 min.", "Our DFT code, r²SCAN single point, 9 runs: from 17 s (10 atoms, 1,170 k-points) to 6.8 min (60 atoms, 45 k-points, cell with vacuum) on 16 vCPUs, summing to 16 min.", "Together these used 8.9 vCPU-hours.", "These runs were for 5 cuts of its faces together."]}}